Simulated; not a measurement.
{"formula": "ZnS", "space_group": "P6_3mc", "property": "point defect", "of": {"defect": "interstitial Zn"}, "method": {"name": "DD-RSH-CAM supercell at one k-point, with the atoms held where r²SCAN left them after a search in PBEsol, and corrected for its size", "program": "VASP 6.6.1, with our DFT code for the band gap and the permittivities, and pydefect 0.10.1 for the correction", "known_error": "This sort of defect wasn't checked systematically, but donors' levels deeper than 0.1 eV were 0.4 eV from measured ones on average, and anion vacancies' 0.2 eV."}, "notes": ["Charges from +2 to 0 were calculated, in a supercell of 112 atoms whose images lie 10.1 Å apart. There, at one mean-value k-point, away from Γ, VASP relaxed nine defect structures with PBEsol, and then, with r²SCAN, the best at each charge that the defect held. A relaxation stops, often at its first step in the second functional, once it is predicted to gain under 4 meV more in the first or 8 meV in the second, and that gain is counted. One that runs out of steps may have up to 50 meV left. The size correction (after Kumagai and Oba) uses a static permittivity of 8.5 to 8.6 by axis.", "Each charge's spin was chosen in PBEsol, at a k-point that splits degenerate levels, so a higher one may be the true one. Only its likeliest places were calculated, so a lower one may have been missed. Only the nearest neighbours are listed, so longer bonds may be left out.", "The remaining notes are on the crystal's structure and ground state.", "The gap in r²SCAN is typically 20 to 30% too narrow, by our tests."], "caution": "Some of these results are doubtful; see the notes after them.", "values": {"host_band_gap_eV": 4.1, "stable_charges": [2, 1, 0], "further_charges_may_be_stable": true, "transition_levels": [{"charges": "+2/+1", "above_valence_band_eV": 2.74, "below_conduction_band_eV": 1.36}, {"charges": "+1/0", "above_valence_band_eV": 2.98, "below_conduction_band_eV": 1.12}]}, "structure": {"cell": {"a": 3.81, "c": 24.913}, "sites": [["Zn", "2a", 0, 0, 0], ["Zn", "2b", "1/3", "2/3", 0.1249], ["Zn", "2b", "1/3", "2/3", 0.3751], ["Zn", "2b", "1/3", "2/3", 0.75], ["S", "2a", 0, 0, 0.0937], ["S", "2b", "1/3", "2/3", 0.2186], ["S", "2b", "1/3", "2/3", 0.4688], ["S", "2b", "1/3", "2/3", 0.8438]], "relaxed_in": "r²SCAN", "starting_structure": "a measured one from the Crystallography Open Database"}, "ground_state": {"method": "r²SCAN", "program": "our DFT code", "energy_above_hull_meV_per_atom": 0, "magnetic_order": "none"}, "notes_on_the_results": {"notes": ["VASP then ran DD-RSH-CAM on three of the defect's structures and on the perfect cell, with the atoms held. Those are the states that were stable in r²SCAN or might become so, and the hybrid hasn't tested any other charge. The valence-band top is the perfect cell's highest level, moved by r²SCAN's step from its k-point to the true top, and the gap of 4.1 eV is DD-RSH-CAM's by our DFT code. DD-RSH-CAM's share of exact exchange falls from 100% at short range to 18% at long range, which is the inverse of the crystal's electronic permittivity, and is half way between at 0.4 Å.", "As the Fermi level rises through the gap, the defect's charge goes from +2 to +1, then 0. (+2/+1) lies 2.74 eV above the valence-band top and 1.36 eV below the conduction-band bottom. (+1/0) lies 2.98 eV above the valence-band top and 1.12 eV below the conduction-band bottom. No negative state was found to be stable in the gap.", "Counting from the valence-band top, the study from r²SCAN's energies, in HSE06's gap of 3.4 eV, has (+2/+1) at 2.28 eV; (+1/0) at 2.38 eV. That puts (+2/+1) 1.11 eV and (+1/0) 1.01 eV below HSE06's conduction-band bottom.", "At a charge of +2, it has 4 S at 2.33 Å. At a charge of +1, with one unpaired electron and 47% of the atoms' spin on one Zn, it has 3 S at 2.48 Å and 6 Zn at 2.65 to 3.00 Å. At a charge of 0, it has 6 Zn at 2.54 to 2.93 Å and 3 S at 2.60 Å.", "No run was made at a negative charge, since the search stops where PBEsol shows no level of the defect's own for more electrons, so such a state isn't ruled out.", "The charge +1 is stable by only 0.12 eV, which is within this method's error, so it may not be stable at all.", "Another form of this crystal is 1 meV per atom lower, so this one may be unstable to a distortion that this supercell can't hold."]}, "run_times": {"this_property": ["Our DFT code, r²SCAN DFPT permittivity and Born charges with their ground state (16 atoms, 98 k-points, further k-points of its own for the field's response): 71 s on 16 vCPUs (Intel Xeon).", "Our DFT code, RPA@r²SCAN dielectric matrix at one q-point with its ground state (16 atoms, 4 k-points, 1,307 empty bands, 150 eV screening cutoff): 30 s on 16 vCPUs (AMD EPYC).", "Our DFT code, DD-RSH-CAM single point (16 atoms, 36 k-points): 65 s on 16 vCPUs (AMD EPYC).", "Our DFT code, r²SCAN single point (16 atoms, 36 k-points): 8 s on 4 vCPUs (Intel Xeon 6975P-C).", "Our DFT code, HSE06 single point (16 atoms, 36 k-points): 28 s on 16 vCPUs (AMD EPYC).", "Our DFT code, r²SCAN single point with band energies (16 atoms, 128 k-points, bands at 4 k-points): 19 s on 4 vCPUs (Intel Xeon 6975P-C).", "Our DFT code, r²SCAN DFPT Γ-point phonons, permittivity and Born charges with their ground state (16 atoms, 98 k-points, further k-points of its own for the field's response): 97 s on 16 vCPUs (AMD EPYC).", "pydefect, finite-size charge corrections, 10 runs: 2 to 4 s each on 4 vCPUs, summing to 31 s.", "Its runs, timed or not, include those on the perfect crystal, and the semilocal search for the defect's structures."]}}